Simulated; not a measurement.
{"formula": "RbNiCl3", "space_group": "P6_3/mmc", "property": "surface energy and band edges", "of": {"face": "(1 0 -1 0)", "termination": "Rb, with Cl at 0.11 Å beneath it as cut"}, "method": {"name": "r²SCAN+U (U = 2.4 eV on Ni) on a slab, with HSE06 for the band edges that are marked so", "program": "dft", "known_error": "Magnets with a gap are untested, and on ten faces of other crystals ionisation energies were on average 0.8 eV too low in r²SCAN and 0.4 eV off in HSE06, and up to 1.7 and 1.1 too low. No slab in those tests had a U."}, "notes": ["The slab was started in the crystal's magnetic order, and no other was tried at the face.", "The moments are sizes, for each element's outermost atoms, however deep those lie. Each is within a sphere whose radius is about 0.4 of its atom's shortest bond, so a change in that bond at the face changes the value by that alone.", "The cut breaks 19.3 Rb–Cl (3.50 to 3.65 Å) bonds per nm², for the two new faces together.", "With a U, the d or f electrons at a face may have several states, and no other was sought.", "The slab is bare and stoichiometric. A learned potential (PET-OMat) chose its cut and starting positions, from which r²SCAN+U relaxed it, with its middle held. A reconstruction may have been missed.", "The remaining notes are on the crystal's structure and ground state.", "In our tests on five chlorides and bromides, the gap in r²SCAN with a U was up to 1.5 eV too narrow.", "r²SCAN+U can choose the wrong magnetic order, or give one to a crystal that really has none."], "caution": "Some of these results are doubtful; see the notes after them.", "structure": {"cell": {"a": 6.997, "c": 5.928}, "sites": [["Rb", "2c", "1/3", "2/3", 0.25], ["Ni", "2a", 0, 0, 0], ["Cl", "6h", 0.8425, 0.685, 0.25]], "relaxed_in": "r²SCAN+U (U = 2.4 eV on Ni)", "starting_structure": "a measured one from the Crystallography Open Database", "slab": {"atoms": 40, "thickness_A": 24.2, "surface_cell": {"a": 5.93, "b": 7.0, "gamma": 90.0}}}, "values": {"surface_energy_J_per_m2": 0.14, "ionisation_energy_eV": 6.31, "electron_affinity_eV": 2.93, "ionisation_energy_hse06_eV": 6.84, "electron_affinity_hse06_eV": 2.4, "gap_at_face_eV": 3.38, "tensile_surface_stress_averaged_over_directions_N_per_m": 0.1, "outer_atoms_move_out_from_slab_middle_A": {"Rb": -0.29}, "moment_within_spheres_of_topmost_atoms_μB": {"Ni": 1.67}, "their_moment_within_spheres_in_the_crystal_μB": {"Ni": 1.67}}, "ground_state": {"method": "r²SCAN+U", "program": "dft", "energy_above_hull_meV_per_atom": 0, "magnetic_order": "antiferromagnetic"}, "notes_on_the_results": {"notes": ["The face is weakly bound and r²SCAN+U lacks long-range dispersion forces, so its surface energy may be too low."]}, "run_times": {"this_property": ["The learned potential PET-OMat, first guess at the structure, which DFT may not use (20 atoms): 14 s on 4 vCPUs (Intel Xeon).", "The learned potential PET-OMat, screening and relaxations of candidate slabs, 4 runs: from 67 s (at most 96 atoms, 1 face) to 5.8 min (at most 200 atoms, 3 faces) on 16 vCPUs, summing to 13 min.", "r²SCAN+U relaxation in a fixed cell, 6 runs (spin-polarised, cell with vacuum): from 20 s (20 atoms, 9 k-points, 2 steps) to 2.4 min (100 atoms, 3 k-points, 6 steps) on 16 vCPUs (AMD EPYC), summing to 6.7 min.", "r²SCAN+U single point, 5 runs (spin-polarised): from 25 s (20 atoms, 24 k-points) to 51 s (20 atoms, 12 k-points, cell with vacuum) on 4 vCPUs, summing to 3.3 min.", "r²SCAN+U single point, 7 runs (spin-polarised): from 14 s (20 atoms, 48 k-points) to 4.3 min (100 atoms, 8 k-points, cell with vacuum) on 16 vCPUs (AMD EPYC), summing to 9.5 min.", "r²SCAN+U single point with band energies, 3 runs (spin-polarised, cell with vacuum): from 90 s (40 atoms, 12 k-points, bands at 22 k-points) to 8.0 min (100 atoms, 8 k-points, bands at 13 k-points) on 16 vCPUs (AMD EPYC), summing to 12 min.", "r²SCAN+U single point with band energies (20 atoms, 18 k-points, bands at 1 k-point, spin-polarised): 22 s on 4 vCPUs (Intel Xeon).", "HSE06 single point with band energies (20 atoms, 18 k-points, bands at 5 k-points, spin-polarised): 57 s on 16 vCPUs (AMD EPYC).", "HSE06 single point, 3 runs (spin-polarised, cell with vacuum): from 68 s (20 atoms, 6 k-points) to 6.2 min (60 atoms, 3 k-points) on 16 vCPUs (AMD EPYC), summing to 9.8 min.", "Together these used 14 vCPU-hours.", "These runs were for 3 cuts of its faces together."]}}